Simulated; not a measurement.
{"formula": "FeSb2F8", "space_group": "P-1", "property": "altermagnetism and spin splitting", "method": {"name": "r²SCAN+U+rVV10 (U = 2.5 eV on Fe)", "program": "dft", "known_error": "Its classing of a given order agreed with a second analysis for all 137 antiferromagnets in our tests, so it is as sure as the calculated order and structure."}, "notes": ["The values leave out spin–orbit coupling.", "The remaining notes are on the crystal's structure and ground state.", "In our tests on five chlorides and bromides, the gap in r²SCAN with a U was up to 1.5 eV too narrow. We have tested no fluoride, whose gap may be several eV too narrow.", "r²SCAN+U+rVV10 can choose the wrong magnetic order, or give one to a crystal that really has none.", "With a U, an order of the d orbitals can distort a crystal far more than it really does."], "values": {"is_altermagnet": false, "largest_spin_moment_within_a_sphere_μB": 3.45}, "structure": {"cell": {"a": 5.102, "b": 5.735, "c": 5.905, "alpha": 73.57, "beta": 74.88, "gamma": 77.75}, "sites": [["Fe", "1a", 0, 0, 0], ["Sb", "2i", 0.314, 0.34, 0.3344], ["F", "2i", 0.0926, 0.6309, 0.5861], ["F", "2i", 0.2233, 0.6396, 0.0537], ["F", "2i", 0.2405, 0.0575, 0.6688], ["F", "2i", 0.2762, 0.1209, 0.1432]], "relaxed_in": "r²SCAN+U+rVV10 (U = 2.5 eV on Fe)", "starting_structure": "a calculated one from the Alexandria database"}, "ground_state": {"method": "r²SCAN+U+rVV10", "program": "dft", "energy_above_hull_meV_per_atom": 24, "magnetic_order": "antiferromagnetic"}, "notes_on_the_results": {"notes": ["In the calculated order, spins are parallel out to 5.74 Å, and opposed in all of the Fe–Fe pairs at 5.90 Å and in all at 6.72 Å. The real crystal's pattern can be another.", "It isn't an altermagnet, since a translation takes one spin's atoms to the other's, which makes the two spins' bands the same at every k-point. None of the orders that were searched is one.", "The remaining notes are on the crystal's structure and ground state.", "The crystal's relaxation began in space group C2/m with 11 atoms in the primitive cell, and didn't keep that symmetry."]}}